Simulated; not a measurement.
{"formula": "C28H18Cl6", "space_group": "P-1", "property": "relaxed structure and formation energy", "method": {"name": "r²SCAN+rVV10", "program": "dft", "known_error": "On molecular and organic crystals with hydrogen in our tests, none with a Hubbard U, it put 14 formation energies 0.1 eV per atom below their measured enthalpies, and made volumes 5% too small, on average. Its competing phases and elements may have used any of our builds. Put on one zero, their energies agreed within 0.13 meV per atom in nine of ten, but about one magnetic run in fifty ended in another state."}, "notes": ["The hull is built from a list of measured and predicted phases of these elements, in the same method. Most of those were relaxed by a learned potential and then loosely by DFT, which in a few left the potential's cell as it was.", "The formation energy leaves out zero-point energy, which matters with so much hydrogen.", "The cohesive energy is relative to free atoms, and not to free molecules.", "An organic compound can lie far above the hull and still keep, since its bonds change only over high barriers.", "The groups are judged by their atoms' distances, and leave out bonds to metals.", "A label such as C1 counts that element's sites, in the structure's order.", "The formation energy is relative to graphite, H₂ molecules and Cl₂ molecules.", "Our list of phases has no other structure of this formula, so none was compared.", "In a crystal of molecules, the gap in r²SCAN+rVV10 was typically 35 to 45% narrower than by G₀W₀ in our tests."], "values": {"formation_energy_eV_per_atom": -0.027, "energy_above_hull_meV_per_atom": 193, "cohesive_energy_eV_per_atom": 5.14, "band_gap_eV": 3.74, "gap_is_direct": false, "least_direct_gap_eV": 3.75, "density_g_per_cm3": 1.59, "volume_Å3_per_atom": 11.41, "magnetic_order": "none", "covalent_groups_of_non_metals_per_formula_unit": {"C28H18Cl6": 1}, "dimensions_of_bonding": 0, "is_polar": false, "nearest_neighbours_Å": {"C–H": 1.08, "C–C": 1.34, "C–Cl": 1.74}, "neighbours": {"C1, C2, C6, C9, C10, C11, C12 and C14": "1 H at 1.08 to 1.09 Å and 2 C at 1.38 to 1.40 Å (C–C–C 119 to 121°)", "C3": "1 H at 1.09 Å and 3 C (1 at 1.51 and 2 at 1.52 Å)", "C4": "2 C at 1.34 and 1.51 Å (126° apart) and 1 Cl at 1.74 Å", "C5 and C8": "3 C at 1.39 to 1.52 Å", "C7 and C13": "2 C at 1.38 to 1.39 Å (121° apart) and 1 Cl at 1.74 Å", "H1, H2, H3, H4, H5, H6, H7, H8 and H9": "1 C at 1.08 to 1.09 Å", "Cl1, Cl2 and Cl3": "1 C at 1.74 Å"}, "lowest_mixture_of_other_formulas": [{"formula": "C", "share_of_atoms": 0.481}, {"formula": "CH4", "space_group": "I-43m", "share_of_atoms": 0.288, "formation_energy_eV_per_atom": -0.258, "structure_is_from": "the Materials Project"}, {"formula": "HCl", "space_group": "Cmc2_1", "share_of_atoms": 0.231, "formation_energy_eV_per_atom": -0.632, "structure_is_from": "the Materials Project"}], "energy_above_that_mixture_meV_per_atom": 193}, "structure": {"cell": {"a": 7.666, "b": 9.055, "c": 10.222, "alpha": 66.94, "beta": 88.4, "gamma": 66.82}, "sites": [["C", "2i", -0.0006, 0.3555, 0.4244], ["C", "2i", 0.0322, 0.2068, 0.5505], ["C", "2i", 0.0678, 0.5123, 0.1797], ["C", "2i", 0.0749, 0.4892, 0.0408], ["C", "2i", 0.0995, 0.3439, 0.3103], ["C", "2i", 0.1685, 0.7638, 0.092], ["C", "2i", 0.169, 0.0446, 0.5622], ["C", "2i", 0.1996, 0.5958, 0.1947], ["C", "2i", 0.2324, 0.1788, 0.3236], ["C", "2i", 0.2677, 0.0289, 0.4492], ["C", "2i", 0.2849, 0.8454, 0.1006], ["C", "2i", 0.3512, 0.5102, 0.3068], ["C", "2i", 0.4351, 0.7566, 0.2139], ["C", "2i", 0.4699, 0.5895, 0.3167], ["H", "2i", 0.0454, 0.7834, 0.3608], ["H", "2i", 0.0541, 0.8307, 0.0017], ["H", "2i", 0.0788, 0.3929, 0.828], ["H", "2i", 0.1039, 0.5164, 0.5847], ["H", "2i", 0.2632, 0.974, 0.0192], ["H", "2i", 0.3127, 0.1654, 0.2369], ["H", "2i", 0.3728, 0.9013, 0.4593], ["H", "2i", 0.3793, 0.3791, 0.3869], ["H", "2i", 0.4099, 0.4797, 0.5976], ["Cl", "2i", 0.2209, 0.8587, 0.7219], ["Cl", "2i", 0.2991, 0.427, 0.9854], ["Cl", "2i", 0.4138, 0.146, 0.7745]], "relaxed_in": "r²SCAN+rVV10", "before_relaxation": {"source": "a measured one from the Crystallography Open Database", "space_group": "P-1", "cell": {"a": 7.676, "b": 9.256, "c": 10.291, "alpha": 66.46, "beta": 88.17, "gamma": 67.36}, "sites": [["C", "2i", 0.0034, 0.3515, 0.4254], ["C", "2i", 0.0372, 0.2044, 0.5509], ["C", "2i", 0.067, 0.5102, 0.18], ["C", "2i", 0.0734, 0.4891, 0.0409], ["C", "2i", 0.1009, 0.3425, 0.3106], ["C", "2i", 0.1666, 0.7586, 0.0922], ["C", "2i", 0.1702, 0.0483, 0.5604], ["C", "2i", 0.1985, 0.5936, 0.1937], ["C", "2i", 0.2306, 0.1826, 0.3223], ["C", "2i", 0.2658, 0.035, 0.4471], ["C", "2i", 0.2814, 0.8403, 0.0998], ["C", "2i", 0.35, 0.5113, 0.3038], ["C", "2i", 0.4304, 0.7546, 0.2111], ["C", "2i", 0.4662, 0.5918, 0.3124], ["H", "2i", 0.0302, 0.7885, 0.3713], ["H", "2i", 0.0639, 0.8164, 0.016], ["H", "2i", 0.0659, 0.4074, 0.8245], ["H", "2i", 0.0877, 0.5401, 0.5821], ["H", "2i", 0.2582, 0.953, 0.0299], ["H", "2i", 0.2961, 0.1742, 0.244], ["H", "2i", 0.3547, 0.9259, 0.4545], ["H", "2i", 0.3745, 0.3985, 0.374], ["H", "2i", 0.4303, 0.4656, 0.6121], ["Cl", "2i", 0.2217, 0.8637, 0.7192], ["Cl", "2i", 0.2975, 0.4309, 0.9852], ["Cl", "2i", 0.4206, 0.1466, 0.7782]]}}, "measured": ["Measured at 100 K: a = 7.676 Å, b = 9.256 Å, c = 10.291 Å, α = 66.46°, β = 88.17° and γ = 67.36° (Shimakoshi et al., Acta Crystallographica E, 2004; COD 2204208). The relaxed volume is 3.1% smaller. In the measured cell, the relaxed fractional coordinates put every atom but H within 0.07 Å of its measured place, and every H within 0.21 Å. A measured place of H is often rough, above all where it was found with X-rays, which hardly see H and put it too near the atom that it is bonded to."], "notes_on_the_results": {"notes": ["DFT reaches this structure both by itself and after a learned potential has taken the relaxation's first steps. No distortion of lower symmetry was looked for, except any that an order of spins or orbitals brings, so the crystal may be unstable against one.", "The strongest bonds, judged by their lengths, form separate C₂₈H₁₈Cl₆ groups, and the shortest contact between those is H–H at 2.24 Å. Between atoms other than H it is C–Cl at 3.29 Å.", "No moments survive from a start with parallel spins.", "The band gap is indirect, from the zone-boundary point k = (0.5, 0.5, 0.5) to the zone-boundary point k = (0.5, 0, −0.5). The least direct gap lies at the zone-boundary point k = (0.5, 0, 0). Here k is in the reciprocal axes of the conventional cell."]}, "run_times": {"relaxation_and_ground_state": ["The learned potential PET-MAD, first guess at the structure, which DFT may not use (52 atoms): 31 s on 4 vCPUs (AMD EPYC).", "r²SCAN+rVV10 single point, 2 runs (52 atoms, 18 k-points, spin-polarised): 9 to 10 s each on 16 vCPUs (AMD EPYC).", "r²SCAN+rVV10 relaxation, 4 runs (52 atoms): from 14 s (12 k-points, 9 steps) to 28 s (18 k-points, 12 steps) on 16 vCPUs (AMD EPYC), summing to 73 s.", "r²SCAN+rVV10 single point with band energies, 3 runs (52 atoms, 18 k-points): from 10 s (bands at 30 k-points) to 30 s (bands at 94 k-points) on 16 vCPUs, summing to 57 s.", "Together these used 42 vCPU-minutes."]}}